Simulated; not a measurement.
{"formula": "Mg2GeO4", "space_group": "Imma", "property": "point defect", "of": {"defect": "interstitial H"}, "method": {"name": "r²SCAN supercell at one k-point, searched from several starting structures in PBEsol, corrected for its size, and set against HSE06's band edges", "program": "VASP 6.6.1, with our DFT code for the band edges and the permittivity, and pydefect 0.10.1 for the correction"}, "notes": ["Charges from +1 to −1 were calculated, in a supercell of 84 atoms whose images lie 10.2 Å apart. There, at one mean-value k-point, away from Γ, VASP relaxed twelve defect structures with PBEsol, and then, with r²SCAN, the best at each charge that the defect held. A relaxation stops, often at its first step in the second functional, once it is predicted to gain under 4 meV more in the first or 8 meV in the second, and that gain is counted. One that runs out of steps may have up to 50 meV left. The size correction (after Kumagai and Oba) uses a static permittivity of 7.1 to 12.8 by axis.", "Only its likeliest places were calculated, so a lower one may have been missed. Only the nearest neighbours are listed, so longer bonds may be left out. HSE06 often makes so wide a gap too narrow, by a few tenths of an eV or, in the widest, by over 2 eV, so levels may lie further from one edge or both than is given, and one just inside the true gap may be missed. The edges' error also passes into the formation energies of charged states, and of those with a shallow or localised carrier.", "The remaining notes are on the crystal's structure and ground state.", "The gap in r²SCAN is typically 20 to 30% too narrow, by our tests."], "caution": "Some of these results are doubtful; see the notes after them.", "structure": {"cell": {"a": 5.891, "b": 5.871, "c": 8.355}, "sites": [["Mg", "4c", 0.25, 0.25, 0.25], ["Mg", "4e", 0, 0.25, 0.6396], ["Ge", "4a", 0, 0, 0], ["O", "8h", 0, 0.0141, 0.2208], ["O", "8i", 0.2221, 0.25, 0.0007]], "relaxed_in": "r²SCAN", "starting_structure": "a guess, made by putting other elements into another crystal's structure, and relaxing or resizing it with learned potentials"}, "values": {"host_band_gap_eV": 4.93, "stable_charges": null, "transition_levels": [{"charges": "+1/0", "above_valence_band_eV": null, "below_conduction_band_eV": null}, {"charges": "0/-1", "above_valence_band_eV": null, "below_conduction_band_eV": null}], "formation_energy_with_fermi_level_at_valence_band_top_eV": {"+1": -1.73, "0": null, "-1": 7.11}, "formation_energy_with_fermi_level_in_mid_gap_eV": 0.74, "growth_for_these_energies": {"favours_the_defect": "most", "chemical_potentials_from_elements_at_0_K_eV": {"H": -0.71}, "in_equilibrium_with": ["H₂ gas at 1000 K and 1 bar"]}, "unpaired_electrons": {"+1": 0, "0": 1, "-1": 0}}, "ground_state": {"method": "r²SCAN", "program": "our DFT code", "energy_above_hull_meV_per_atom": 52, "magnetic_order": "none"}, "notes_on_the_results": {"notes": ["Aligned by the mean electrostatic potential, HSE06's valence-band top lies 0.87 eV below r²SCAN's, and its conduction-band bottom 0.27 eV above r²SCAN's, whose gap is 3.78 eV with the supercell's settings. Unless it is said below, a deep level stays put while those edges move, so its depth changes by that edge's shift.", "The charges' crossing (+1/−1) lies 4.42 eV above the valence-band top.", "At a charge of +1, it has 1 O at 1.02 Å. At a charge of −1, it has 1 O at 1.02 Å, and one O atom has moved 0.8 Å away from it. At a charge of 0 the defect has the localised electron. 39% of its orbital is on one Ge, with 49% in all on five O nearby. The Ge's 6 bonds to O, of 1.82 to 2.03 Å, lengthen by between 0.02 and 0.42 Å.", "The following capture's numbers are only for information, and aren't settled, since the energy of one of its two charges isn't. At a charge of 0 the defect can capture a hole from the valence-band top, which frees 4.27 eV. The atoms then move, by 2.3 amu^½ Å in mass-weighted distance, and give 1.98 eV to phonons, so the emission peaks at 2.29 eV. Of that relaxation, 0.40 eV is the correction for the cell's size, mostly for the ions' polarisation beyond it. The motion and its forces are only those within the cell. By the forces that set off that motion, the phonons' mean energy is 61 meV, and so the Huang–Rhys factor is 33. That makes the band 0.82 eV wide at half its height in the cold, and 0.90 eV at 300 K. The two states' parabolas cross 0.66 eV up, which is the classical barrier to capture without light. Any error in HSE06's gap passes into these energies.", "At a charge of 0 the electron is loosely trapped. In our tests such ones came out up to 1.1 eV deeper than in HSE06, so that charge's energy and levels aren't settled. H is bonded at −1 as it is at +1, so it isn't a hydride there, and the two electrons are on the host.", "These numbers aren't settled, and are only for information. The charges that came out stable are +1, 0 and −1. With the Fermi level at the valence-band top, the formation energy came out at 2.55 eV at a charge of 0. A localised carrier's energy is from an orbital of the distorted cell without it, and moves with its band edge from r²SCAN to HSE06. Counted from the valence-band top, the runs put the level (+1/0) at 4.27 eV and the level (0/−1) at 4.56 eV.", "H₂ is taken as no richer than at 1000 K and 1 bar, and all else is at 0 K. Steam and hydrogen's other gaseous compounds are counted only as solids at 0 K, so in a crystal that hydrogen reduces easily the true formation energy is higher. With the Fermi level less than 1.73 eV above the valence-band top its energy is below zero, so it would form until it had pushed the Fermi level back.", "The remaining notes are on the crystal's structure and ground state.", "The crystal lies 52 meV per atom above another structure of this formula, a measured one (COD 9010486) in space group Fd-3m."], "on_the_method": {"known_error": "This sort of defect wasn't checked systematically, but donors' levels deeper than 0.1 eV were 0.4 eV from measured ones on average, and anion vacancies' 0.6 eV; formation energies were 0.5 eV off for Schottky and Frenkel pairs, nearly all in halides, and a like calculation of neutral oxygen vacancies was 0.8 eV off."}}, "run_times": {"this_property": ["Our DFT code, r²SCAN single point (14 atoms, 72 k-points): 4 s on 4 vCPUs (AMD EPYC).", "Our DFT code, HSE06 single point with band energies (14 atoms, 48 k-points, bands at 2 k-points): 36 s on 16 vCPUs (AMD EPYC).", "Our DFT code, r²SCAN single point with band energies (14 atoms, 5×5×5 k-mesh, bands at 4 k-points): 5 s on 4 vCPUs (AMD EPYC).", "Our DFT code, r²SCAN DFPT Γ-point phonons, permittivity and Born charges with their ground state (14 atoms, 72 k-points, further k-points of its own for the field's response): 20 s on 16 vCPUs (AMD EPYC).", "pydefect, finite-size charge corrections, 16 runs: 2 to 3 s each on 4 vCPUs (Intel Xeon), summing to 35 s.", "Its runs, timed or not, include those on the perfect crystal, and any on an element, but not those behind its hull of competing phases."]}}